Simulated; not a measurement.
{"formula": "Mg14ZnMnO16", "space_group": "P4/mmm", "property": "relaxed structure and formation energy", "method": {"name": "r²SCAN+U (U = 1.7 eV on Mn)", "program": "dft", "known_error": "On oxides and halides with a U in our tests, it missed measured formation enthalpies by 0.03 eV per atom and volumes by 1% on average. Its competing phases and elements may have used any of our builds. Put on one zero, their energies agreed within 0.13 meV per atom in nine of ten, but about one magnetic run in fifty ended in another state."}, "notes": ["A learned potential took the relaxation's first steps, and DFT finished it. No distortion of lower symmetry was looked for, except any that an order of spins or orbitals brings, so the crystal may be unstable against one.", "The hull is built from a list of measured and predicted phases of these elements, in the same method. Most of those were relaxed by a learned potential and then loosely by DFT, which in a few left the potential's cell as it was.", "The energies of the metals with a U, and of O₂, F₂ and Cl₂, each have a shift that is fitted to measured formation enthalpies.", "A label such as Mg1 counts that element's sites, in the structure's order.", "The formation energy is relative to hcp Mg, hcp Zn, Mn's fitted energy and O₂'s fitted energy.", "The relaxed crystal is itself among the listed phases, one from the Materials Project.", "In our tests on oxides of divalent Mn or Ni, the gap in r²SCAN with a U was mostly too narrow, by up to 1.8 eV.", "r²SCAN+U can choose the wrong magnetic order, or give one to a crystal that really has none."], "structure": {"cell": {"a": 8.456, "c": 4.228}, "sites": [["Mg", "2e", 0, 0.5, 0.5], ["Mg", "4k", 0.2488, 0.2488, 0.5], ["Mg", "4l", 0.2497, 0, 0], ["Mg", "4n", 0.2477, 0.5, 0], ["Zn", "1b", 0, 0, 0.5], ["Mn", "1d", 0.5, 0.5, 0.5], ["O", "1a", 0, 0, 0], ["O", "1c", 0.5, 0.5, 0], ["O", "2f", 0, 0.5, 0], ["O", "4j", 0.2499, 0.2499, 0], ["O", "4m", 0.2519, 0, 0.5], ["O", "4o", 0.2427, 0.5, 0.5]], "relaxed_in": "r²SCAN+U (U = 1.7 eV on Mn)", "before_relaxation": {"source": "a calculated one from the Materials Project", "space_group": "P4/mmm", "cell": {"a": 8.563, "c": 4.282}, "sites": [["Mg", "2e", 0, 0.5, 0.5], ["Mg", "4k", 0.2491, 0.2491, 0.5], ["Mg", "4l", 0.2501, 0, 0], ["Mg", "4n", 0.2479, 0.5, 0], ["Zn", "1b", 0, 0, 0.5], ["Mn", "1d", 0.5, 0.5, 0.5], ["O", "1a", 0, 0, 0], ["O", "1c", 0.5, 0.5, 0], ["O", "2f", 0, 0.5, 0], ["O", "4j", 0.2502, 0.2502, 0], ["O", "4m", 0.2527, 0, 0.5], ["O", "4o", 0.243, 0.5, 0.5]]}}, "values": {"formation_energy_eV_per_atom": -2.883, "energy_above_hull_meV_per_atom": 13, "band_gap_eV": 3.06, "density_g_per_cm3": 3.94, "volume_Å3_per_atom": 9.45, "magnetic_order": "antiferromagnetic", "kind_of_order_is_decided_in_this_method": true, "net_moment_μB_per_formula_unit": 0.0, "dimensions_of_bonding": 3, "is_polar": false, "nearest_neighbours_Å": {"Mg–O": 2.05, "Mn–O": 2.11, "Zn–O": 2.11}, "neighbours": {"Mg1": "6 O (2 at 2.05, 2 at 2.10 and 2 at 2.11 Å) [MgO₆ octahedron]", "Mg2, Mg3 and Mg4": "6 O at 2.09 to 2.13 Å [MgO₆ octahedron]", "Zn": "6 O (2 at 2.11 and 4 at 2.13 Å) [ZnO₆ octahedron]", "Mn": "6 O (2 at 2.11 and 4 at 2.18 Å) [MnO₆ octahedron]", "O1": "4 Mg at 2.11 Å and 2 Zn at 2.11 Å", "O2": "2 Mn at 2.11 Å and 4 Mg at 2.13 Å", "O3 and O4": "6 Mg at 2.09 to 2.12 Å", "O5": "5 Mg (3 at 2.10 and 2 at 2.11 Å) and 1 Zn at 2.13 Å", "O6": "5 Mg (1 at 2.05, 2 at 2.11 and 2 at 2.12 Å) and 1 Mn at 2.18 Å"}, "shortest_distances_of_other_pairs_Å": {"Mg–Zn": 2.98, "Mg–Mg": 2.98, "Mg–Mn": 3.0}, "lowest_mixture_of_other_formulas": [{"formula": "MgO", "space_group": "Fm-3m", "share_of_atoms": 0.875, "formation_energy_eV_per_atom": -3.047, "structure_is_from": "the Materials Project"}, {"formula": "MnO", "space_group": "Fm-3m", "share_of_atoms": 0.062, "formation_energy_eV_per_atom": -1.97, "structure_is_from": "the Materials Project"}, {"formula": "ZnO", "space_group": "P6_3mc", "share_of_atoms": 0.062, "formation_energy_eV_per_atom": -1.71, "structure_is_from": "the Materials Project"}], "energy_above_that_mixture_meV_per_atom": 13}, "notes_on_the_results": {"notes": ["Through its 6 O, each Mg shares edges with 10 to 12 Mg, 0 to 2 Zn and 0 to 2 Mn, and corners with 2 to 6 Mg (Mg–O–Mg 177 to 180°), 0 to 2 Zn and 0 to 2 Mn. Through its 6 O, Zn shares edges with 12 Mg, and corners with 4 Mg and 2 Zn (Zn–O–Zn 180°). Through its 6 O, Mn shares edges with 12 Mg, and corners with 4 Mg and 2 Mn (Mn–O–Mn 180°).", "Another structure of this formula, one from the Materials Project in space group Pmmm, lies 1 meV per atom above the crystal, which counts as a tie, and has nearly the same volume.", "Occupations of the d shells' natural orbitals, out of 1 for each spin, with U = 1.7 eV on Mn: Mn, majority 1.00 × 4, 0.99 and minority 0.12, 0.10, 0.04 × 3.", "Whether the band gap is direct is left open, since the calculated cell, of 64 atoms, is nearly 32 copies of a smaller one, whose bands it folds together."]}, "run_times": {"relaxation_and_ground_state": ["The learned potential PET-OMat, first guess at the structure, which DFT may not use (32 atoms): 11 s on 4 vCPUs (Intel Xeon).", "r²SCAN+U single point, 12 runs (spin-polarised): from 8 s (32 atoms, 24 k-points, light settings) to 60 s (64 atoms, 12 k-points, light settings) on 4 vCPUs, summing to 5.8 min.", "r²SCAN+U relaxation (32 atoms, 32 k-points, spin-polarised, 5 steps): 24 s on 4 vCPUs (Intel Xeon 6975P-C).", "r²SCAN+U single point with band energies (64 atoms, 90 k-points, bands at 50 k-points, spin-polarised): 6 s on one H100 GPU.", "r²SCAN+U single point with band energies (64 atoms, 90 k-points, bands at 19 k-points, spin-polarised): 86 s on 16 vCPUs (Intel Xeon).", "Together these used 49 vCPU-minutes and 6 s of an H100."]}}